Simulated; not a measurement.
{"film": "amorphous InGaZnO₄ of low density (5.24 g/cm³)", "defect": "an oxygen vacancy", "method": "Plane-wave PAW DFT in VASP 6.6.1, with the potentials In_d, Ga_d_GW, Zn, O and H, at 450 eV, in a periodic amorphous cell of about 72 metal atoms, made self-consistent at the one k-point (¼, ¼, ¼). Each run begins with a rough one in PBEsol, which in a charged cell gives a BRMIX warning, as it starts from neutral atoms. Every run is a single point at a structure that r²SCAN relaxed in our DFT code, in a cell that a learned potential had quenched. A defect's structure is a minimum from a search about one site. It needn't be the lowest there, nor its charge the stable one. The cell has one defect for about 100 O, and a uniform background cancels any charge. Its O are matched to the perfect film's by the least movement, which also names any vacant site, and a distance from the defect is from the nearest of that site and its H. r²SCAN and LAK are meta-GGAs, and HSE06 is a screened hybrid. A hyperfine coupling, as ESR or ENDOR sees it, is between the cell's one unpaired electron and a nucleus, with the atoms at rest, scalar relativity and no spin–orbit coupling. It has an isotropic (Fermi contact) part and a dipolar one, and its principal values include both. The core's polarisation is included for O, and left out for the metals. The nuclear g-factors are 5.586 for ¹H, −0.758 for ¹⁷O, 1.231 for ¹¹⁵In, 1.344 for ⁶⁹Ga and 0.350 for ⁶⁷Zn, from PySCF's table. An atom's spin is that within its own sphere, so the atoms' spins add up to less than one, and H's small sphere holds only about 37% of a neutral H atom's. The spread is the share of the atoms over which the spin lies, by the participation ratio of their spins' sizes. The pattern's standard deviation is that in field of all the ESR lines together, resolved splittings included, from the couplings of all the cell's In, Ga and H, taken as those isotopes, over all directions, at a g of 2 and in a much greater field. It isn't one line's width, and where one nucleus gives most of it, ESR may see separate lines. In, Ga and Zn count as bonded to O within 2.65, 2.35 and 2.5 Å, and to H within 2.45, 2.2 and 2.25, and H to O within 1.3.", "film's_making": "The film is modelled by 8 cubic, periodic and stoichiometric cells of 168 atoms, with no surface and no hydrogen of their own. A learned potential cooled each from a melt, at 10 K/ps from 1,900 to 700 K, in a swollen box that it then released, which left it less dense, with wider voids. r²SCAN relaxed the cells to zero pressure, though a cube keeps a shear stress of about 1 GPa, and aged them: it put a vacancy (neutral, and +2) or a proton at each O, or a hydride beside each metal atom, relaxed, undid that and relaxed again, and kept any form that was over 0.04 eV lower with no O–O or metal–metal bond. A wider search can still find lower ones. A sputtered or ALD film isn't made so, and its structure may differ.", "known_errors": "Such a form is almost never the stable one, and many sites have none. Of about 2,100, 99% lay over the mean of the two neighbouring charges in HSE06, and a neutral H atom by 1.7 to 3.2 eV. In eight small radicals in r²SCAN, each element's largest principal values were on average within 3% of those of PySCF with all electrons. In another, whose spin lies in a p orbital of O, r²SCAN's isotropic part there was 50% too large, and HSE06's 4%. At a Zn with spin in its d shell, the core's term that is left out can exceed the isotropic coupling. In six defects' cells in r²SCAN, four k-points moved the largest isotropic coupling by at most 3%, though in three the gap closed, so a larger cell, which wasn't tried, might not hold the electron so. LAK's and HSE06's values are at r²SCAN's structure, and would differ at their own. No second code has repeated a film.", "lab_check": "Against the largest principal values at ten nuclei, of interstitial Zn in ZnSe, H in CaF₂, muonium in MgO and the radicals ZnH, GaO and InO, HSE06's median miss was 5%, with eight within 30%, which passes our bars of 15% and three quarters. r²SCAN's was 5%, and LAK's 6%. But the only Ga and In among them, in GaO and InO, were 46 and 68% too small in HSE06, 30 and 44% in r²SCAN, and 10 and 12% in LAK. We found no measured coupling of a vacancy, or in a film.", "series": "Hyperfine couplings: oxygen vacancies in amorphous InGaZnO₄ of low density (5.24 g/cm³)", "cell": {"name": "cell 8, site 75", "atoms_with_no_defect": "In24 Ga24 Zn24 O96", "side_Å": 13.34, "film's_density_g/cm³": 5.24}, "charge": "+1", "metals_about_the_vacant_site_in_the_perfect_film": "Ga2Zn", "atoms_within_4_Å_of_the_defect_or_described_below,_by_their_numbers_in_this_cell,_xyz_in_Å": "the vacant site: 0.00 0.00 0.00; Ga 25: 1.46 -0.14 0.87; Ga 28: -0.70 -0.66 -1.56; O 162: -2.39 -0.42 -0.96; O 75: 2.48 -1.44 -0.04; O 108: 1.11 -0.63 2.58; O 138: -0.02 0.35 -2.88; O 150: -0.23 -2.42 -1.71; O 137: -1.74 2.42 0.06; O 157: 2.71 1.23 1.11; Zn 71: -2.93 1.19 1.07; O 145: -2.95 -0.10 2.51; Ga 30: 1.53 -3.01 -2.02; In 2: 2.02 0.35 -3.37; Ga 35: 3.00 -3.07 0.64; In 12: -1.05 -4.41 -2.65", "electrons": "one more than O²⁻, OH⁻, H⁻ and H₂ need", "spin's_spread": {"r²SCAN": 0.038, "LAK": 0.042, "HSE06": 0.034}, "atom_with_the_most_spin_in_its_sphere": {"r²SCAN": "Ga 25", "LAK": "Ga 25", "HSE06": "Ga 25"}, "nuclei,_which_are_any_H_and_the_atoms_with_the_most_spin_or_contact_density": [{"nucleus": "⁶⁹Ga of atom 25", "neighbours": "O at 1.81, 1.87 and 1.89 Å; nearest metal Zn at 3.01 Å", "from_the_defect_Å": 1.7, "in_the_perfect_film": "O at 1.80, 1.81, 1.88 and 1.88 Å; nearest metal Zn at 3.06 Å", "moved_from_there_Å": 0.1, "spin_in_s,_p_and_d": {"r²SCAN": "0.096 0.102 0.004", "LAK": "0.093 0.094 0.003", "HSE06": "0.099 0.105 0.007"}, "isotropic_coupling_MHz": {"r²SCAN": 1837, "LAK": 1815, "HSE06": 1871}, "principal_values_MHz": {"r²SCAN": [1771, 1772, 1967], "LAK": [1748, 1748, 1948], "HSE06": [1803, 1804, 2006]}}, {"nucleus": "⁶⁹Ga of atom 28", "neighbours": "O at 1.79, 1.82 and 1.82 Å; nearest metal Ga at 3.27 Å", "from_the_defect_Å": 1.83, "in_the_perfect_film": "O at 1.81, 1.84, 1.86 and 1.88 Å; nearest metal Zn at 2.86 Å", "moved_from_there_Å": 0.13, "spin_in_s,_p_and_d": {"r²SCAN": "0.017 0.032 0.011", "LAK": "0.015 0.029 0.011", "HSE06": "0.017 0.035 0.012"}, "isotropic_coupling_MHz": {"r²SCAN": 314, "LAK": 291, "HSE06": 310}, "principal_values_MHz": {"r²SCAN": [287, 288, 367], "LAK": [262, 263, 347], "HSE06": [282, 283, 365]}}, {"nucleus": "¹⁷O of atom 108", "neighbours_(and_how_many_O_each_metal_has)": "Ga at 1.81 Å (3 O), Zn at 1.94 Å (4 O), Zn at 1.95 Å (4 O)", "from_the_defect_Å": 2.88, "in_the_perfect_film": "Ga at 1.80 Å (4 O), Zn at 1.92 Å (4 O), Zn at 1.92 Å (4 O)", "moved_from_there_Å": 0.23, "spin_in_s,_p_and_d": {"r²SCAN": "0.005 0.050 0.000", "LAK": "0.005 0.057 0.000", "HSE06": "0.005 0.047 0.000"}, "isotropic_coupling_MHz": {"r²SCAN": -40.9, "LAK": -44.0, "HSE06": -39.6}, "principal_values_MHz": {"r²SCAN": [-30.5, -30.7, -61.6], "LAK": [-33.1, -33.7, -65.3], "HSE06": [-29.7, -29.9, -59.2]}}, {"nucleus": "¹⁷O of atom 75", "neighbours_(and_how_many_O_each_metal_has)": "Ga at 1.84 Å (4 O), Ga at 1.89 Å (3 O), Zn at 1.99 Å (4 O)", "from_the_defect_Å": 2.87, "in_the_perfect_film": "Ga at 1.82 Å (4 O), Ga at 1.88 Å (4 O), Zn at 1.97 Å (4 O)", "moved_from_there_Å": 0.06, "spin_in_s,_p_and_d": {"r²SCAN": "0.008 0.041 0.000", "LAK": "0.008 0.044 0.000", "HSE06": "0.009 0.039 0.000"}, "isotropic_coupling_MHz": {"r²SCAN": -73.5, "LAK": -73.5, "HSE06": -75.5}, "principal_values_MHz": {"r²SCAN": [-65.2, -65.3, -90.0], "LAK": [-65.2, -65.4, -90.1], "HSE06": [-67.1, -67.4, -91.9]}}, {"nucleus": "⁶⁹Ga of atom 35", "neighbours": "O at 1.81, 1.84, 1.85 and 1.88 Å; nearest metal Ga at 3.04 Å", "from_the_defect_Å": 4.34, "in_the_perfect_film": "O at 1.81, 1.82, 1.85 and 1.87 Å; nearest metal Zn at 3.06 Å", "moved_from_there_Å": 0.08, "spin_in_s,_p_and_d": {"r²SCAN": "0.005 0.004 0.001", "LAK": "0.004 0.004 0.001", "HSE06": "0.005 0.004 0.001"}, "isotropic_coupling_MHz": {"r²SCAN": 94, "LAK": 86, "HSE06": 86}, "principal_values_MHz": {"r²SCAN": [91, 91, 101], "LAK": [83, 83, 93], "HSE06": [83, 83, 92]}}, {"nucleus": "¹¹⁵In of atom 12", "neighbours": "O at 2.14, 2.15, 2.20, 2.20, 2.35 and 2.59 Å; nearest metal Ga at 3.00 Å", "from_the_defect_Å": 5.25, "in_the_perfect_film": "O at 2.15, 2.17, 2.18, 2.22, 2.30 and 2.53 Å; nearest metal Ga at 2.98 Å", "moved_from_there_Å": 0.05, "spin_in_s,_p_and_d": {"r²SCAN": "0.001 0.001 0.001", "LAK": "0.001 0.001 0.001", "HSE06": "0.001 0.001 0.001"}, "isotropic_coupling_MHz": {"r²SCAN": 43.0, "LAK": 32.9, "HSE06": 34.9}, "principal_values_MHz": {"r²SCAN": [41.5, 41.7, 45.8], "LAK": [31.3, 31.5, 36.0], "HSE06": [33.4, 33.6, 37.8]}}], "ESR_pattern's_standard_deviation_mT": {"whole": {"r²SCAN": 74.9, "LAK": 73.8, "HSE06": 76.1}, "without_the_nucleus_that_adds_most": {"r²SCAN": 14.4, "LAK": 13.1, "HSE06": 13.8}}, "run_times": ["r²SCAN single point with spin, and hyperfine couplings, in VASP (167 atoms): 1,609 s on 16 vCPUs (Intel Xeon).", "LAK single point with spin, and hyperfine couplings, in VASP (167 atoms): 2,282 s on 16 vCPUs (Intel Xeon).", "HSE06 single point with spin, and hyperfine couplings, in VASP (167 atoms): 3,907 s on 32 vCPUs (AMD EPYC)."]}